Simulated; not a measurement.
{"formula": "Ba(SH)2", "space_group": "P-3m1", "property": "relaxed structure and formation energy", "method": {"name": "r²SCAN+rVV10", "program": "dft", "known_error": "On layered crystals in our tests, it missed measured formation enthalpies by 0.08 eV per atom and volumes by 1.9% on average. Its competing phases and elements may have used any of our builds. Put on one zero, their energies agreed within 0.13 meV per atom in nine of ten, but about one magnetic run in fifty ended in another state."}, "notes": ["A learned potential took the relaxation's first steps, and DFT finished it. No distortion of lower symmetry was looked for, except any that an order of spins or orbitals brings, so the crystal may be unstable against one.", "The hull is built from a list of measured and predicted phases of these elements, in the same method. Most of those were relaxed by a learned potential and then loosely by DFT, which in a few left the potential's cell as it was.", "The formation energy leaves out zero-point energy, which matters with so much hydrogen.", "The formation energy is relative to bcc Ba, H₂ molecules and orthorhombic S₈.", "The gap in r²SCAN+rVV10 is typically 20 to 30% too narrow, by our tests."], "structure": {"cell": {"a": 4.946, "c": 5.799}, "sites": [["Ba", "1a", 0, 0, 0], ["H", "2d", "1/3", "2/3", 0.4728], ["S", "2d", "1/3", "2/3", 0.2412]], "relaxed_in": "r²SCAN+rVV10", "before_relaxation": {"source": "a calculated one, made by putting other elements into a structure from the Materials Project or the Crystallography Open Database and relaxing it with the learned potential PET-OMat", "space_group": "P-3m1", "cell": {"a": 5.018, "c": 6.279}, "sites": [["Ba", "1a", 0, 0, 0], ["H", "2d", "1/3", "2/3", 0.4382], ["S", "2d", "1/3", "2/3", 0.2234]]}}, "values": {"formation_energy_eV_per_atom": -1.063, "energy_above_hull_meV_per_atom": 71, "cohesive_energy_eV_per_atom": 3.67, "band_gap_eV": 3.44, "gap_is_direct": false, "least_direct_gap_eV": 3.86, "density_g_per_cm3": 2.75, "volume_Å3_per_atom": 24.57, "magnetic_order": "none", "dimensions_of_bonding": 2, "is_polar": false, "nearest_neighbours_Å": {"H–S": 1.34, "Ba–S": 3.18}, "neighbours": {"Ba": "6 S at 3.18 Å [BaS₆ octahedron, angles 78 to 102°]", "H": "1 S at 1.34 Å, facing 3 S at 3.30 Å (S–H···S 120°, beyond van der Waals contact)", "S": "1 H at 1.34 Å and 3 Ba at 3.18 Å"}, "lowest_mixture_of_other_formulas": [{"formula": "Ba(H2S)(SH)2", "space_group": "Pmc2_1", "share_of_atoms": 0.8, "formation_energy_eV_per_atom": -0.779, "structure_is_from": "OQMD"}, {"formula": "BaS", "space_group": "Fm-3m", "share_of_atoms": 0.2, "formation_energy_eV_per_atom": -2.448, "structure_is_from": "the Materials Project"}], "energy_above_that_mixture_meV_per_atom": 50}, "notes_on_the_results": {"notes": ["Through its 6 S, Ba shares edges with 6 Ba.", "The strongest bonds, judged by their lengths, form layers, and the shortest contact between those is H–H at 2.87 Å.", "The crystal lies 71 meV per atom above another structure of this formula, one from our own calculations in space group P2_1/c. That structure has a formation energy of −1.134 eV per atom and 20.8 Å³ per atom, and is listed with 20 atoms in its primitive cell. On its own mesh of k-points, that structure's gap is 3.9 eV in r²SCAN+rVV10.", "No moments survive from a start with parallel spins.", "The band gap is indirect, from K to M. The least direct gap lies at a point near k = (0.44, 0.11, 0). Here k is in the reciprocal axes of the conventional cell."]}, "run_times": {"relaxation_and_ground_state": ["The learned potential PET-MAD, first guess at the structure, which DFT may not use (5 atoms): 10 s on 4 vCPUs (AMD EPYC).", "r²SCAN+rVV10 single point (5 atoms, 100 k-points, spin-polarised): 6 s on 4 vCPUs (Intel Xeon 6975P-C).", "r²SCAN+rVV10 relaxation, 2 runs (5 atoms): 12 s (448 k-points, 2 steps) and 14 s (100 k-points, 7 steps) on 4 vCPUs (Intel Xeon Platinum 8259CL).", "r²SCAN+rVV10 single point with band energies, 3 runs (5 atoms, 100 k-points): from 5 s (bands at 21 k-points) to 12 s (bands at 27 k-points) on 4 vCPUs, summing to 23 s.", "Together these used 4.3 vCPU-minutes."]}}